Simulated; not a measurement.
{"material": "amorphous SiO₂/largely crystalline HfO₂ with an oxide layer of 75% Ba and 25% Cs", "family": "dipole layers between amorphous silica and largely crystalline hafnia", "design": {"dopant": "Ba", "codopant": "Cs", "share": 25}, "added_cations_1e14_per_cm2": {"Ba": 5.44, "Cs": 1.81}, "method": "Learned potentials made this structure. NEP89 quenched the two films, and PET-MAD relaxed them, and then, with every mass set to 25 u, melted the middle of the stack at 5000 K, held it at 3200 K for 4.5 ps, cooled it to 1400 K in 9 ps and then to 100 K, and relaxed it. r²SCAN at 500 eV (PAW, Γ point, dipole correction) then relaxed it for up to 12 steps, towards 0.12 eV/Å. Atoms tagged 0 stayed where the potentials put them, and those tagged 2 moved as one body. The undoped stacks' and crystalline oxides' values were calculated beforehand in the DFT code, with the same PAW files. A threshold shift is the vacuum step of a blank, which is the same stack with a layer of HfO₂, less this stack's.", "check_against_measurements": "This method missed its check: for six elements, differences between mean shifts were 0.32 V off, where 0.25 was allowed and predicting no change gives 0.44. That supports a large change's direction, and not its size. The other quantities are unchecked. No measured shift was compared for Ba. No measured shift was compared for Cs.", "limits": "There is no silicon channel, gate metal or fixed charge, and the layer was put at the interface by hand. The potentials have no explicit long-range electrostatics. PET-MAD's energies favour large dipoles more than r²SCAN's do, so it probably exaggerates differences between layers. The slab's free faces can set its gap. The melt's height is fixed by an assumed volume for each oxide, which the added thickness mostly repeats.", "note": "This is one small glass. Its step scatters from glass to glass by 0.6 to 1.2 V, depending on the layer, so only the mean of many is a prediction. A state's shares are as the DFT code divides it among the atoms, and another division would give other shares.", "zero_of_the_shifts": "The blank only adds HfO₂ to HfO₂, which should shift nothing, yet its vacuum step lies 0.26 ± 0.05 V from that of the stack with no layer, for an unknown cause. So the zero of these shifts is unsure by about that much, and those from the blank were mostly more negative than the measured ones.", "threshold_shift_of_all_cells_V": {"mean": -1.542, "standard_error": 0.089, "cells": 127, "mean_from_the_stack_with_no_layer": -1.273}, "r2SCAN": {"vacuum_step_hafnia_less_silica_eV": 0.466, "slab_gap_eV": 3.441, "highest_filled_state_shares": {"O": 0.95, "Si": 0.0, "Hf": 0.05, "Cs": 0.0, "Ba": 0.0}, "lowest_empty_state_shares": {"O": 0.65, "Si": 0.09, "Hf": 0.01, "Cs": 0.05, "Ba": 0.19}, "threshold_shift_V": -2.362, "largest_force_left_eV_per_angstrom": 0.061, "dopants": {"Ba": {"effective_coordination_number": 5.51, "oxygen_bond_angstrom": 2.652, "share_of_its_oxygens_on_Si": 0.42, "share_of_its_oxygens_on_Hf": 0.77}, "Cs": {"effective_coordination_number": 7.67, "oxygen_bond_angstrom": 3.219, "share_of_its_oxygens_on_Si": 1.0, "share_of_its_oxygens_on_Hf": 0.07}}, "Si_O_Si_bridges": 43, "oxygens_on_one_Si": 10, "O_O_bonds": 0}, "structure_from_the_learned_potentials": {"cell_angstrom": [10.5, 10.5, 30.0], "elements": "O O O O Si Si O Si Si Si Si O O Si O O O O Si O O O Si O O O Si Si O Si Si Si Si O O O O Si O O O Si O Si O O O O Si O O O O O O Si Si O Si O O O O O Si O O O O Si O O Hf O O O O O O O O O O O O O O Hf O Hf O Hf O O Hf O O O O O Hf Hf O Hf O O O O O Hf O Hf Hf Hf O Hf O Hf O Hf O O O O O O Hf Hf Hf O Hf O O O Hf Hf Hf O O O O Hf Hf O O Cs Ba O Cs O Ba Ba O Ba O O Ba O Ba", "tags": "111001101011111101001001001001000101011101111011100000110100111010100101112111121122211222112212121121212222222112221212121211122212112121121112111111111111111", "positions_angstrom": [[1.666, 4.015, 11.204], [10.443, 7.938, 12.632], [0.652, 5.532, 13.149], [1.158, 9.436, 7.363], [10.282, 9.322, 8.169], [8.033, 7.562, 17.178], [4.654, 9.999, 15.666], [3.871, 9.848, 6.677], [0.984, 3.984, 12.705], [7.702, 5.45, 6.629], [3.479, 0.375, 9.476], [4.748, 8.61, 12.872], [1.026, 6.46, 10.695], [10.406, 9.489, 13.068], [0.688, 4.18, 18.857], [9.996, 3.323, 12.513], [6.388, 6.367, 6.43], [0.91, 10.365, 12.078], [8.786, 3.986, 9.022], [4.925, 8.612, 6.507], [10.268, 4.532, 9.377], [4.45, 1.598, 8.999], [5.206, 7.167, 7.19], [9.982, 1.479, 10.62], [5.641, 7.363, 8.755], [8.546, 9.056, 5.589], [4.081, 7.097, 12.652], [4.771, 2.083, 7.486], [7.656, 3.997, 5.894], [1.185, 5.005, 9.972], [1.164, 9.407, 5.751], [3.706, 4.853, 8.086], [9.131, 0.048, 5.992], [4.834, 4.929, 9.262], [3.899, 6.18, 7.15], [8.215, 3.402, 10.426], [9.299, 10.493, 7.622], [9.076, 2.517, 11.468], [7.96, 1.813, 12.41], [4.591, 6.138, 13.804], [9.624, 7.906, 7.709], [0.613, 0.331, 10.539], [2.471, 7.436, 12.76], [7.599, 0.308, 12.843], [4.034, 10.291, 10.883], [0.422, 7.996, 5.343], [1.967, 0.875, 9.842], [6.779, 5.937, 10.871], [5.523, 6.281, 10.016], [3.931, 3.467, 7.254], [6.352, 2.299, 7.353], [4.395, 0.877, 6.442], [0.125, 0.099, 5.286], [2.744, 9.601, 5.492], [0.305, 9.894, 14.534], [5.465, 0.616, 14.838], [9.46, 7.758, 6.073], [4.65, 0.687, 13.342], [7.792, 2.586, 6.7], [8.871, 6.288, 5.853], [7.024, 6.312, 17.116], [6.5, 10.24, 11.803], [9.333, 7.398, 16.266], [8.246, 1.367, 5.71], [4.94, 10.028, 12.172], [8.867, 2.793, 7.911], [5.225, 1.906, 15.768], [2.251, 5.004, 8.784], [7.91, 5.144, 8.234], [1.07, 6.846, 12.272], [3.472, 9.816, 8.265], [0.034, 9.541, 9.748], [1.898, 2.51, 19.358], [3.26, 7.734, 19.134], [1.469, 9.481, 24.712], [0.461, 2.498, 20.762], [0.713, 7.822, 18.952], [2.702, 2.164, 17.13], [5.707, 4.539, 18.763], [6.711, 5.982, 24.714], [3.176, 9.431, 21.073], [3.177, 5.99, 21.008], [1.783, 7.73, 22.895], [9.526, 9.486, 24.662], [9.523, 5.99, 24.669], [5.726, 9.549, 20.827], [0.429, 5.97, 20.686], [5.564, 0.733, 24.283], [4.314, 4.24, 22.702], [8.156, 5.986, 23.192], [5.931, 7.72, 19.084], [4.595, 7.705, 20.653], [4.313, 0.733, 22.696], [7.039, 4.235, 22.899], [9.752, 4.223, 20.511], [7.038, 0.734, 22.898], [8.396, 6.039, 21.025], [4.269, 5.993, 24.66], [5.712, 5.935, 20.902], [3.173, 4.19, 19.111], [5.567, 4.234, 24.286], [4.666, 0.777, 20.672], [7.037, 7.734, 22.901], [4.591, 4.207, 20.554], [1.786, 0.733, 22.894], [9.566, 0.734, 22.708], [9.525, 2.484, 24.663], [6.712, 9.484, 24.714], [1.784, 4.237, 22.889], [2.901, 9.482, 23.178], [4.27, 9.485, 24.651], [9.762, 0.764, 20.556], [1.943, 9.444, 19.448], [0.321, 0.732, 24.289], [9.565, 4.237, 22.709], [5.563, 7.734, 24.287], [0.727, 0.707, 18.985], [0.322, 4.233, 24.29], [8.498, 7.651, 18.855], [0.319, 7.731, 24.293], [0.411, 9.479, 20.842], [1.468, 5.979, 24.713], [8.37, 9.368, 20.986], [1.468, 2.486, 24.706], [5.668, 2.458, 20.507], [7.0, 0.328, 14.359], [7.104, 9.453, 19.277], [2.904, 5.984, 23.181], [8.153, 9.484, 23.19], [4.271, 2.485, 24.65], [3.937, 0.619, 17.372], [6.712, 2.484, 24.71], [8.549, 0.399, 18.928], [5.611, 0.33, 18.571], [8.156, 2.484, 23.189], [9.824, 7.713, 20.566], [2.903, 2.486, 23.176], [3.147, 2.517, 21.064], [8.499, 2.477, 20.974], [9.566, 7.731, 22.708], [2.56, 9.703, 17.34], [1.972, 5.999, 19.26], [7.059, 5.925, 19.338], [4.313, 7.733, 22.698], [8.861, 9.851, 12.747], [5.143, 3.528, 11.878], [4.433, 7.682, 16.773], [3.214, 0.768, 19.288], [7.623, 6.824, 13.358], [1.836, 3.278, 13.825], [7.196, 2.489, 18.394], [2.218, 0.981, 14.506], [4.299, 6.736, 11.072], [0.028, 5.181, 16.517], [7.367, 9.037, 17.118], [2.271, 5.958, 17.208], [4.066, 4.255, 16.568], [8.562, 4.56, 18.9], [10.138, 9.798, 16.986]]}, "structure_after_r2SCAN": {"cell_angstrom": [10.5, 10.5, 30.0], "elements": "O O O O Si Si O Si Si Si Si O O Si O O O O Si O O O Si O O O Si Si O Si Si Si Si O O O O Si O O O Si O Si O O O O Si O O O O O O Si Si O Si O O O O O Si O O O O Si O O Hf O O O O O O O O O O O O O O Hf O Hf O Hf O O Hf O O O O O Hf Hf O Hf O O O O O Hf O Hf Hf Hf O Hf O Hf O Hf O O O O O O Hf Hf Hf O Hf O O O Hf Hf Hf O O O O Hf Hf O O Cs Ba O Cs O Ba Ba O Ba O O Ba O Ba", "tags": "111001101011111101001001001001000101011101111011100000110100111010100101112111121122211222112212121121212222222112221212121211122212112121121112111111111111111", "positions_angstrom": [[1.679, 3.932, 11.171], [10.555, 7.869, 12.678], [0.954, 5.49, 13.182], [1.158, 9.436, 7.363], [10.282, 9.322, 8.169], [8.167, 6.688, 16.884], [4.797, 9.375, 15.34], [3.871, 9.848, 6.677], [1.007, 3.933, 12.68], [7.702, 5.45, 6.629], [3.461, 0.388, 9.456], [5.046, 8.468, 12.525], [1.085, 6.42, 10.725], [10.379, 9.449, 12.931], [0.855, 3.321, 18.604], [9.924, 3.534, 12.446], [6.388, 6.367, 6.43], [0.971, 10.304, 12.016], [8.786, 3.986, 9.022], [4.925, 8.612, 6.507], [10.264, 4.534, 9.387], [4.45, 1.598, 8.999], [5.206, 7.167, 7.19], [10.068, 1.556, 10.657], [5.641, 7.363, 8.755], [8.546, 9.056, 5.589], [4.189, 7.052, 12.517], [4.771, 2.083, 7.486], [7.656, 3.997, 5.894], [1.198, 4.973, 9.988], [1.164, 9.407, 5.751], [3.706, 4.853, 8.086], [9.131, 0.048, 5.992], [4.899, 4.878, 9.184], [3.899, 6.18, 7.15], [8.187, 3.361, 10.399], [9.299, 10.493, 7.622], [9.092, 2.554, 11.476], [8.078, 1.749, 12.453], [4.677, 6.081, 13.659], [9.624, 7.906, 7.709], [0.634, 0.355, 10.521], [2.613, 7.528, 12.691], [7.671, 0.191, 12.602], [3.972, 10.254, 10.841], [0.422, 7.996, 5.343], [1.959, 0.914, 9.781], [6.782, 5.902, 10.829], [5.531, 6.228, 9.967], [3.931, 3.467, 7.254], [6.352, 2.299, 7.353], [4.395, 0.877, 6.442], [0.125, 0.099, 5.286], [2.744, 9.601, 5.492], [0.075, 9.942, 14.412], [5.6, 0.101, 14.692], [9.46, 7.758, 6.073], [4.738, 0.464, 13.27], [7.792, 2.586, 6.7], [8.871, 6.288, 5.853], [7.172, 5.423, 16.816], [6.529, 10.376, 11.498], [9.467, 6.552, 15.956], [8.246, 1.367, 5.71], [5.042, 9.962, 11.985], [8.867, 2.793, 7.911], [5.469, 1.251, 15.794], [2.251, 5.004, 8.784], [7.91, 5.144, 8.234], [1.221, 6.829, 12.296], [3.472, 9.816, 8.265], [0.03, 9.575, 9.734], [2.053, 1.664, 19.116], [3.426, 6.891, 18.859], [1.634, 8.607, 24.433], [0.626, 1.636, 20.508], [0.869, 6.974, 18.68], [2.832, 1.376, 16.885], [5.895, 3.652, 18.529], [6.877, 5.109, 24.436], [3.356, 8.577, 20.792], [3.35, 5.138, 20.732], [1.949, 6.857, 22.616], [9.692, 8.612, 24.383], [9.689, 5.116, 24.391], [5.908, 8.673, 20.558], [0.592, 5.116, 20.416], [5.73, -0.141, 24.004], [4.479, 3.366, 22.423], [8.321, 5.112, 22.914], [6.1, 6.839, 18.808], [4.769, 6.834, 20.381], [4.479, -0.141, 22.418], [7.205, 3.361, 22.62], [9.917, 3.36, 20.236], [7.204, -0.14, 22.62], [8.563, 5.176, 20.734], [4.435, 5.119, 24.381], [5.887, 5.069, 20.638], [3.346, 3.347, 18.863], [5.733, 3.361, 24.008], [4.838, -0.104, 20.412], [7.203, 6.861, 22.622], [4.77, 3.333, 20.309], [1.952, -0.141, 22.616], [9.731, -0.14, 22.43], [9.691, 1.61, 24.385], [6.878, 8.611, 24.436], [1.95, 3.363, 22.61], [3.067, 8.608, 22.9], [4.436, 8.612, 24.373], [9.927, -0.101, 20.278], [2.112, 8.588, 19.19], [0.487, -0.141, 24.011], [9.73, 3.363, 22.431], [5.729, 6.86, 24.008], [0.892, -0.143, 18.718], [0.487, 3.36, 24.012], [8.657, 6.782, 18.54], [0.484, 6.858, 24.014], [0.588, 8.619, 20.573], [1.633, 5.105, 24.434], [8.537, 8.48, 20.694], [1.634, 1.612, 24.427], [5.833, 1.575, 20.228], [7.111, -0.099, 14.098], [7.257, 8.576, 18.996], [3.07, 5.11, 22.903], [8.319, 8.611, 22.912], [4.436, 1.611, 24.372], [4.086, -0.171, 17.15], [6.878, 1.61, 24.432], [8.729, -0.506, 18.634], [5.764, -0.561, 18.301], [8.321, 1.61, 22.91], [9.982, 6.857, 20.293], [3.068, 1.612, 22.898], [3.322, 1.659, 20.791], [8.664, 1.602, 20.664], [9.732, 6.857, 22.43], [2.739, 8.882, 17.057], [2.132, 5.161, 19.014], [7.232, 5.055, 19.071], [4.479, 6.859, 22.42], [8.91, 9.732, 12.309], [5.184, 3.502, 11.882], [4.567, 6.978, 16.448], [3.368, -0.074, 19.032], [7.757, 6.661, 13.325], [1.694, 3.033, 13.775], [7.386, 1.605, 18.138], [2.252, 0.716, 14.41], [4.242, 6.572, 10.958], [0.176, 4.346, 16.292], [7.475, 8.15, 16.796], [2.422, 5.134, 16.966], [4.311, 3.542, 16.513], [8.743, 3.704, 18.605], [10.32, 8.91, 16.752]]}, "run_times": ["melt and quench of 2 cells with the learned potential PET-MAD, 64 runs (159 atoms): 1,975 to 6,452 s each on 4 vCPUs (AMD EPYC, Intel Xeon).", "r²SCAN relaxation, 127 runs (159 atoms): 155 to 1,009 s each on 16 vCPUs (AMD EPYC, Intel Xeon).", "HSE06 single point, 4 runs (159 atoms): 439 to 896 s each on 16 vCPUs (AMD EPYC, Intel Xeon).", "r²SCAN relaxation (159 atoms): 468 s on 16 vCPUs (AMD EPYC)."]}